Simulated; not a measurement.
{"formula": "Ca2TiSnSi2O10", "space_group": "P-1", "property": "band gap", "method": {"name": "HSE06, without phonons or spin–orbit coupling, but for the values that name the coupling", "program": "dft"}, "notes": ["The change that spin–orbit coupling makes to the gap is from HSE06 made self-consistent with it.", "Coordinates of k are in the reciprocal axes of the conventional cell."], "values": {"band_gap_eV": 5.05, "gap_type": "indirect, but nearly direct", "valence_top_at": "zone-boundary point k = (0, 0.5, −0.5)", "conduction_bottom_at": "zone-boundary point k = (0, 0.5, 0)", "least_direct_gap_eV": 5.06, "least_direct_gap_at": "zone-boundary point k = (0, 0.5, −0.5)", "band_gap_with_spin_orbit_eV": 5.05, "least_direct_gap_with_spin_orbit_eV": 5.06}, "structure": {"cell": {"a": 5.462, "b": 5.534, "c": 7.132, "alpha": 104.47, "beta": 103.35, "gamma": 106.02}, "sites": [["Ca", "2i", 0.3334, 0.6666, 0.2245], ["Ti", "1a", 0, 0, 0], ["Sn", "1b", 0, 0, 0.5], ["Si", "2i", 0.3211, 0.6837, 0.7513], ["O", "2i", 0.0799, 0.9243, 0.2405], ["O", "2i", 0.1001, 0.6843, 0.8735], ["O", "2i", 0.2682, 0.3871, 0.5994], ["O", "2i", 0.3222, 0.8879, 0.6206], ["O", "2i", 0.386, 0.2418, 0.0783]], "relaxed_in": "r²SCAN", "starting_structure": "a calculated one from the Materials Project"}, "ground_state": {"method": "r²SCAN", "program": "dft", "energy_above_hull_meV_per_atom": 1, "band_gap_eV": 3.69, "band_gap_with_spin_orbit_eV": 3.69, "magnetic_order": "none"}, "notes_on_the_results": {"on_the_method": {"known_error": "In our tests on 35 oxides of early transition metals to which it gave over 4 eV, HSE06's gap was always wider than the measured one, mostly an edge of absorption, by 1.0 eV on average."}}, "run_times": {"this_property": ["HSE06 single point with band energies, 2 runs (16 atoms): 10 s (3×3×3 k-mesh, bands at 2 k-points) and 34 s (36 k-points, bands at 8 k-points) on 16 vCPUs (AMD EPYC).", "HSE06+SOC single point with band energies (16 atoms, 3×3×3 k-mesh, bands at 2 k-points): 89 s on 16 vCPUs (AMD EPYC).", "Together these used 35 vCPU-minutes."]}}